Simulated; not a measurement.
{"formula": "ScCo3P2", "space_group": "C2/m", "property": "orbital make-up of the electronic states", "method": {"name": "r²SCAN, with Löwdin's projections of the states", "program": "our DFT code", "known_error": "In our tests on 61 crystals, our DFT code and VASP agreed within 0.05 eV on a centre and 1 point on a share nine times in ten, but another choice of orbitals often changes a share by 10 to 60% of itself, and typically moves a centre by 0.1 eV, or by 0.3 for an early metal's d and 0.7 for a metal's p."}, "notes": ["Our DFT code projects the states on free atoms' orbitals, made orthogonal by Löwdin's method, and our own script averages over energy, so counts and shares are approximate.", "A shell's centre is the mean energy of the middle 80% of its filled states, over all its element's atoms, and its marks are the means around their 10% and 90% points. Its count includes its share of the bonds, so a formally empty shell has one too.", "Energies are from the Fermi level, and states are counted down to −12 eV, or −17 for Sc 3d and P 3p. A shell may have gaps between its marks, so its centre is a mean and needn't be a level. Weight in a distant band can pull a mark far out, and the centre too.", "Densities of states are of both spins, and are converged to about 5%, except beside narrow peaks and in dips. Those at the Fermi level are averaged over about 0.1 eV, so beside a steep edge they take in its tail.", "The rest of the states lies in shells that aren't named, such as most elements' outer s, or in no orbital, as between the atoms. Most metals' empty p shells aren't projected on, so their neighbours' counts and shares take in part of that weight.", "The d shell of Sc is wide enough to take in part of the neighbours' states, so its weight in the filled states and at the Fermi level can be too high.", "The remaining notes are on the crystal's structure and ground state.", "r²SCAN puts the magnetic metals Cr, Fe and Co too low in energy beside many of their compounds, so one that has been made can seem unstable, most of all where that element is among its competing phases."], "caution": "The crystal's structure or ground state is in some doubt; see the notes after the results.", "structure": {"cell": {"a": 14.491, "b": 3.542, "c": 8.845, "beta": 107.35}, "sites": [["Sc", "2a", 0, 0, 0], ["Sc", "4i", 0.1552, 0, 0.6948], ["Co", "2d", 0, 0.5, 0.5], ["Co", "4i", 0.0428, 0, 0.3311], ["Co", "4i", 0.2175, 0, 0.3928], ["Co", "4i", 0.3216, 0, 0.0362], ["Co", "4i", 0.3776, 0, 0.7934], ["P", "4i", 0.1979, 0, 0.1325], ["P", "4i", 0.3608, 0, 0.5437], ["P", "4i", 0.4616, 0, 0.2185]], "relaxed_in": "r²SCAN", "starting_structure": "a calculated one from the Alexandria database"}, "values": {"filled_shells": {"Sc 3d": {"electrons_per_atom": 2.0, "centre_eV": -2.85, "lower_mark_eV": -8.0, "upper_mark_eV": -0.6}, "Co 3d": {"electrons_per_atom": 8.0, "centre_eV": -2.15, "lower_mark_eV": -4.8, "upper_mark_eV": -0.7}, "P 3p": {"electrons_per_atom": 3.8, "centre_eV": -5.3, "lower_mark_eV": -7.4, "upper_mark_eV": -2.5}}, "states_at_the_fermi_level_per_eV_per_atom": 0.34, "mean_states_per_eV_per_atom_in_ranges_from_the_fermi_level": {"−1.5 to 0 eV": 1.13, "−0.3 to 0 eV": 0.49, "0 to 0.3 eV": 0.4, "0 to 1.5 eV": 0.52}, "shares_at_the_fermi_level_percent": {"Co 3d": 69, "Sc 3d": 13, "P 3p": 12, "the rest": 6}, "states_at_the_fermi_level_per_eV_per_atom_of_its_element": {"Sc 3d": 0.26, "Co 3d": 0.47, "P 3p": 0.12}}, "ground_state": {"method": "r²SCAN", "program": "our DFT code", "energy_above_hull_meV_per_atom": 22, "magnetic_order": "ferrimagnetic", "kind_of_order_is_decided_in_this_method": false}, "notes_on_the_results": {"notes": ["Within 1.5 eV of the Fermi level the density of states, per eV and atom and averaged over about 0.1 eV, is highest (1.87) at −1.15 eV. It stays above half of that from −2.88 to −0.68 eV, which reaches beyond those 1.5 eV. Within 1.5 eV of the Fermi level it is lowest (0.33) at +0.05 eV.", "The remaining notes are on the crystal's structure and ground state.", "The magnetic order is undecided, since the lowest states are too close to rank with confidence. DFT often gives a metal weak moments that the real one lacks, so this one's may not be real."]}, "run_times": {"this_property": ["Our DFT code, r²SCAN single point with density of states (18 atoms, 500 k-points, 2,888-point k-mesh for the density of states, spin-polarised): 7.3 min on 16 vCPUs (AMD EPYC)."]}}